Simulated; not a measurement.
{"formula": "Sc4Pd5Zn", "space_group": "P4/mmm", "property": "relaxed structure and formation energy", "method": {"name": "r²SCAN", "program": "dft", "known_error": "On alloys and other crystals with few anions or none in our tests, it missed measured formation enthalpies by 0.05 eV per atom and volumes by 1.5% on average. Its competing phases and elements may have used any of our builds. Put on one zero, their energies agreed within 0.13 meV per atom in nine of ten, but about one magnetic run in fifty ended in another state."}, "notes": ["A learned potential took the relaxation's first steps, and DFT finished it. No distortion of lower symmetry was looked for, except any that an order of spins or orbitals brings, so the crystal may be unstable against one.", "The hull is built from a list of measured and predicted phases of these elements, in the same method. Most of those were relaxed by a learned potential and then loosely by DFT, which in a few left the potential's cell as it was.", "In our tests the cohesive energies of 22 transition metals missed by 0.4 eV per atom on average, and a compound carries its elements' errors in proportion.", "The states at the Fermi level are averaged over about 0.1 eV.", "A label such as Sc1 counts that element's sites, in the structure's order.", "The formation energy is relative to hcp Sc (ferromagnetic in r²SCAN, unlike the real metal; the moments lower that metal by about 40 meV per Sc atom), fcc Pd (ferromagnetic in r²SCAN, unlike the real metal; the moments lower that metal by about 10 meV per Pd atom) and hcp Zn.", "Our list of phases has no other structure of this formula, so none was compared."], "values": {"formation_energy_eV_per_atom": -0.854, "energy_above_hull_meV_per_atom": 15, "cohesive_energy_eV_per_atom": 4.66, "band_gap_eV": 0.0, "states_at_fermi_level_per_eV_per_atom": 0.51, "unenhanced_sommerfeld_coefficient_mJ_per_K2_per_mol_of_atoms": 1.19, "density_g_per_cm3": 7.56, "volume_Å3_per_atom": 17.08, "magnetic_order": "none", "dimensions_of_bonding": 3, "is_polar": false, "nearest_neighbours_Å": {"Pd–Zn": 2.7, "Sc–Pd": 2.8}, "neighbours": {"Sc1": "8 Pd (4 at 2.85 and 4 at 2.87 Å) and 6 Sc (4 at 3.27 and 2 at 3.34 Å)", "Sc2": "8 Pd (4 at 2.80 and 4 at 2.84 Å), 1 Zn at 2.98 Å and 5 Sc (4 at 3.27 and 1 at 3.34 Å)", "Pd1": "8 Sc at 2.85 Å and 6 Pd (4 at 3.27 and 2 at 3.37 Å)", "Pd2": "8 Sc (4 at 2.84 and 4 at 2.87 Å) and 6 Pd (1 at 3.22, 4 at 3.27 and 1 at 3.37 Å)", "Pd3": "4 Zn at 2.70 Å, 4 Sc at 2.80 Å and 6 Pd (1 at 2.80, 1 at 3.22 and 4 at 3.27 Å)", "Zn": "8 Pd at 2.70 Å and 2 Sc at 2.98 Å"}, "shortest_distances_of_other_pairs_Å": {"Zn–Zn": 3.27}, "lowest_mixture_of_other_formulas": [{"formula": "ScPd", "space_group": "Pm-3m", "share_of_atoms": 0.6, "formation_energy_eV_per_atom": -0.908, "structure_is_from": "the Materials Project"}, {"formula": "ScPd2Zn", "space_group": "I4/mmm", "share_of_atoms": 0.4, "formation_energy_eV_per_atom": -0.81, "structure_is_from": "OQMD"}], "energy_above_that_mixture_meV_per_atom": 15}, "structure": {"cell": {"a": 3.27, "c": 15.972}, "sites": [["Sc", "2g", 0, 0, 0.1046], ["Sc", "2g", 0, 0, 0.3135], ["Pd", "1c", 0.5, 0.5, 0], ["Pd", "2h", 0.5, 0.5, 0.2107], ["Pd", "2h", 0.5, 0.5, 0.4123], ["Zn", "1b", 0, 0, 0.5]], "relaxed_in": "r²SCAN", "before_relaxation": {"source": "a calculated one from the Alexandria database", "space_group": "P4/mmm", "cell": {"a": 3.286, "c": 16.104}, "sites": [["Sc", "2g", 0, 0, 0.1051], ["Sc", "2g", 0, 0, 0.3145], ["Pd", "1c", 0.5, 0.5, 0], ["Pd", "2h", 0.5, 0.5, 0.2108], ["Pd", "2h", 0.5, 0.5, 0.4114], ["Zn", "1b", 0, 0, 0.5]]}}, "notes_on_the_results": {"notes": ["No lower state came from starting with parallel or opposed spins."]}, "run_times": {"relaxation_and_ground_state": ["The learned potential PET-MAD, first guess at the structure, which DFT may not use (10 atoms): 13 s on 4 vCPUs (AMD EPYC).", "r²SCAN single point, 9 runs (10 atoms): from 11 s (256 k-points, light settings) to 28 s (256 k-points, spin-polarised, light settings) on 4 vCPUs (AMD EPYC), summing to 2.8 min.", "r²SCAN single point, 2 runs (20 atoms, 128 k-points, spin-polarised, light settings): 11 s each on 16 vCPUs (AMD EPYC).", "r²SCAN relaxation, 2 runs (10 atoms): 11 s (256 k-points, 5 steps) and 11 s (484 k-points, 4 steps) on 16 vCPUs (AMD EPYC).", "r²SCAN single point with band energies (10 atoms, 288 k-points, bands at 141 k-points): 11 s on 16 vCPUs (AMD EPYC).", "Together these used 27 vCPU-minutes."]}}